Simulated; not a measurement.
{"formula": "K4NaNp3O8", "space_group": "R-3m", "property": "Bader charges", "method": {"name": "r²SCAN+U (U = 1 eV on Np), with Bader's analysis of the density", "program": "our DFT code", "known_error": "In our tests on over 100 crystals, our DFT code's and VASP's mean charges of an element differed by 0.01 e in the median, and by about 0.3 e at most, in perchlorates, where our DFT code's match a calculation with all the electrons."}, "notes": ["A Bader charge is not an oxidation state: in a salt it's usually smaller, and in an alloy it also counts how the atoms share the space.", "Our own script averages the atoms' charges, and gives any maximum of the density on a bond between two like atoms of a non-metal or metalloid to those atoms.", "Electrons between the atoms, as in an electride, count as an atom's unless the density has a maximum there.", "The values leave out spin–orbit coupling.", "The remaining notes are on the crystal's structure and ground state.", "The ground state's moments on neptunium are the spins alone, without the orbital moments that spin–orbit coupling brings. The real moments on neptunium, and their order, may be quite different, or they may vanish.", "The ground state's two gaps alone don't show whether spin–orbit coupling has inverted the bands.", "r²SCAN+U can choose the wrong magnetic order, or give one to a crystal that really has none."], "caution": "The crystal's structure or ground state is in some doubt; see the notes after the results.", "structure": {"cell": {"a": 7.088, "c": 18.58}, "sites": [["K", "3a", 0, 0, 0], ["K", "9e", 0.5, 0, 0], ["Na", "3b", 0, 0, 0.5], ["Np", "9d", 0.5, 0, 0.5], ["O", "6c", 0, 0, 0.2328], ["O", "18h", 0.1534, 0.8466, 0.104]], "relaxed_in": "r²SCAN+U (U = 1 eV on Np)", "starting_structure": "a calculated one from the Alexandria database"}, "values": {"mean_charges_e": {"K": 0.81, "Na": 0.87, "Np": 2.29, "O": -1.37}, "mean_basin_volumes_Å3": {"K": 19.2, "Na": 8.6, "Np": 17.8, "O": 16.4}}, "ground_state": {"method": "r²SCAN+U", "program": "our DFT code", "energy_above_hull_meV_per_atom": 41, "magnetic_order": "ferromagnetic", "kind_of_order_is_decided_in_this_method": false}, "notes_on_the_results": {"notes": ["The remaining notes are on the crystal's structure and ground state.", "The magnetic order is undecided, since the lowest states are too close to rank with confidence.", "The crystal comes out as a metal with its U, which suits insulators: a U favours moments, and an order of charges or orbitals that would open a gap can be missed."]}, "run_times": {"this_property": ["Our DFT code, r²SCAN+U single point with Bader charges (16 atoms, 1,024 k-points, spin-polarised): 4.4 min on 16 vCPUs (Intel Xeon)."]}}